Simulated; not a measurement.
{"formula": "NaF", "space_group": "Fm-3m", "property": "the electronic and static permittivities, Born charges and optical vibrations at Γ", "method": {"name": "the dielectric response, starting from the crystal as relaxed in r²SCAN", "program": "our DFT code", "run_in": "r²SCAN", "as_run": ["Our DFT code calculated the response to a field and the vibrations at Γ by perturbation theory in r²SCAN, for the relaxed crystal."], "by_quantity": ["birefringence: r²SCAN, of the electrons alone, at long wavelengths; in size", "refractive index: r²SCAN, of the electrons alone, at long wavelengths"], "in_general": "Perturbation theory gives the electronic permittivity and, except in most magnets, the Born charges. Where it can't take the ground state's functional, another stands in. Harmonic vibrations give the ions' part. Against measurements, r²SCAN's electronic permittivity was typically 5% off (HSE06's 2%), at worst 31% high or 66% low, and the top frequency 3%. Across 120 crystals, r²SCAN's static permittivity was typically 4% off below 20, and 21% above. Our DFT code gives the electrons' response and force constants. A repeat uses VASP. Our own scripts take slopes where runs give only forces or Berry phases, impose symmetry and sum rules, find the modes, and apply Gonze and Lee's formulas."}, "notes": ["Our DFT code calculated the response to a field and the vibrations at Γ by perturbation theory in r²SCAN, for the relaxed crystal."], "values": {"electronic_permittivity": 1.82, "static_permittivity": 4.7, "refractive_index": 1.347, "birefringence": 0, "lowest_optical_vibration_at_Γ_in_cm⁻¹": 262, "highest_vibration_at_Γ_without_the_longitudinal_shift_in_cm⁻¹": 262, "highest_vibration_at_Γ_with_the_longitudinal_shift_in_cm⁻¹": 420}, "structure": {"cell": {"a": 4.594}, "sites": [["Na", "4a", 0, 0, 0], ["F", "4b", 0.5, 0.5, 0.5]], "relaxed_in": "r²SCAN", "starting_structure": "a measured one from the Crystallography Open Database"}, "notes_on_the_results": {"notes": ["Electronic permittivity ε∞, with the ions held: 1.82. Well below the gap and above the vibrations, the mean gives a refractive index of 1.347.", "Born charges in e, as means over directions: Na +1.00, F −1.00.", "Static permittivity, with the ions free and the cell held: 4.68. The ions' part comes from the vibration at 262 cm⁻¹, whose kinetic energy is 55% F and 45% Na.", "Optical vibrations at Γ, without the longitudinal shift, in cm⁻¹: 262* (×3). Those marked * are infrared-active. With the field that a long polar wave brings, the highest frequency in any direction is 420 cm⁻¹."]}, "run_times": {"this_calculation": ["Our DFT code, r²SCAN DFPT Γ-point phonons, permittivity and Born charges with their ground state (2 atoms, 7×7×7 k-mesh): 9 s on 4 vCPUs (Intel Xeon)."]}}